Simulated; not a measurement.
{"formula": "Y(HCO2)3", "space_group": "R3m", "property": "Pockels effect", "method": {"name": "r²SCAN perturbation theory for χ⁽²⁾, the Raman tensors, the Born charges and the vibrations at Γ, in a clamped cell at 0 K and at low optical frequency", "program": "The DFT code, with our own scripts for combining those by Veithen, Gonze and Ghosez's formula", "known_error": "In our tests on ten bulk crystals with gaps over 1.5 eV in r²SCAN, a main entry was typically 16% from the measured one and 0.6 to 1.3 times it, but three or four times off against films of AlN and GaN, and other entries were rougher."}, "notes": ["r is in Voigt's notation, with x along a and z along c. Symmetry gives the entries that aren't listed, and all change sign in the inverted crystal.", "Each largest value is over all polarisations of the light and directions of the field. The field's sense, which isn't given, is the one that makes r positive, and its parts' signs follow that.", "A field E changes the refractive index n by −n³rE/2.", "The remaining notes are on the crystal's structure and ground state.", "The gap in r²SCAN is typically 20 to 30% too narrow, by our tests."], "structure": {"cell": {"a": 10.361, "c": 3.963}, "sites": [["Y", "3a", 0, 0, 0], ["H", "9b", 0.1612, 0.8388, 0.4754], ["C", "9b", 0.1796, 0.8204, 0.2119], ["O", "9b", 0.1315, 0.8685, 0.9831], ["O", "9b", 0.2492, 0.7508, 0.1608]], "relaxed_in": "r²SCAN", "starting_structure": "a calculated one from the Materials Project"}, "values": {"largest_r_pm_per_V": 3.1, "largest_n3r_pm_per_V": 15.8, "largest_n3r_over_the_permittivity_along_the_field_pm_per_V": 2.06, "of_the_largest_r": {"light_polarised": "at θ = 67° from z and φ = −30° from x", "field": "at θ = 82° from z and φ = −30° from x", "electrons_part_pm_per_V": 0.73, "ions_part_pm_per_V": 2.37, "clamped_permittivity_along_the_field": 7.69, "vibrations_that_give_most": [{"frequency_cm-1": 244, "part_pm_per_V": 1.22, "kinetic_energy": "57% on O and 31% on Y"}, {"frequency_cm-1": 266, "part_pm_per_V": 0.48, "kinetic_energy": "75% on O and 12% on C"}, {"frequency_cm-1": 181, "part_pm_per_V": 0.47, "kinetic_energy": "35% on C, 34% on O and 25% on H"}]}, "r_pm_per_V": {"r22": -2.43, "r51": -1.4, "r33": 1.15, "r13": -0.71}, "electrons_parts_pm_per_V": {"r22": -0.95, "r51": 0.08, "r33": 0.27, "r13": 0.07}, "ions_parts_pm_per_V": {"r22": -1.48, "r51": -1.47, "r33": 0.87, "r13": -0.79}, "refractive_indices_for_light_polarised": {"across c": 1.724, "along c": 1.712}}, "ground_state": {"method": "r²SCAN", "program": "dft", "energy_above_hull_meV_per_atom": 129, "magnetic_order": "none"}, "notes_on_the_results": {"notes": ["The electrons' response keeps r²SCAN's own gap, which is about 4.6 eV on its k-mesh, though a mesh can miss the band edges. The cell is clamped, as above its acoustic resonances, so the part that a piezoelectric strain adds is left out.", "The product n³r is largest for about the same light and field as r.", "The ratio of n³r to the clamped permittivity along the field is largest for about the same light and field as r."]}, "run_times": {"this_property": ["r²SCAN DFPT Raman tensors and χ⁽²⁾ with their ground state (13 atoms, 4×4×4 k-mesh, 6×6×6 k-mesh for the density and further k-points of its own for the field's response): 32 s on 16 vCPUs (Intel Xeon).", "r²SCAN DFPT Γ-point phonons, permittivity and Born charges with their ground state (13 atoms, 112 k-points, further k-points of its own for the field's response): 20 s on 16 vCPUs (Intel Xeon).", "Together these used 14 vCPU-minutes."]}}